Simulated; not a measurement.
{"formula": "BiTeI", "space_group": "P3m1", "property": "dielectric response", "method": {"name": "r²SCAN perturbation theory for the field, and r²SCAN+rVV10 finite displacements for the vibrations, at 0 K", "program": "dft", "known_error": "In our tests of r²SCAN on salts of Pb or Bi, without spin–orbit coupling, the static permittivity was typically 17% from the measured one and up to 68% (12 crystals), and the electronic permittivity was typically 26% too low where it was over 10 (6 crystals)."}, "notes": ["r²SCAN can greatly overstate the polar distortion of a salt of Pb or Bi, and the frequencies and the static permittivity may then be well off.", "The indices and the reflectance, at normal incidence, hold well below the gap and above the vibrations, and the polarisability is by Clausius and Mossotti's relation. A single permittivity is a mean over directions, and the single index and the reflectance follow from the mean electronic permittivity. The principal indices are listed lowest first, and the birefringence is their spread.", "Tensors have x along a and y in the plane of a and b, and a Born tensor is that of the atom at its site's listed position, with a row for each direction of the field.", "The listed frequencies are harmonic, at Γ and transverse, with each degenerate set given once. Stability away from Γ wasn't calculated.", "The static permittivity is for a cell that keeps its shape, so it leaves out any part from a piezoelectric strain.", "The remaining notes are on the crystal's structure and ground state.", "The ground state's two gaps alone don't show whether spin–orbit coupling has inverted the bands.", "Without spin–orbit coupling, the gap in r²SCAN+rVV10 of a compound of Pb, Bi or Po can be far wider than the real one, as it is in PbTe and Bi₂Te₃.", "With spin–orbit coupling a gap in r²SCAN+rVV10 is usually too narrow, unless the bands are inverted, so it needn't be nearer the real one than the gap without."], "caution": "Some of these results are doubtful; see the notes after them.", "structure": {"cell": {"a": 4.357, "c": 7.012}, "sites": [["Bi", "1a", 0, 0, 0], ["Te", "1b", "1/3", "2/3", 0.2426], ["I", "1c", "2/3", "1/3", 0.7005]], "relaxed_in": "r²SCAN+rVV10", "starting_structure": "a calculated one from the Materials Project"}, "values": {"static_permittivity": 25.7, "electronic_permittivity": 10.5, "ionic_permittivity": 15.2, "refractive_index": 3.24, "principal_refractive_indices": [2.707, 3.471, 3.471], "birefringence": 0.764, "reflectance_below_the_gap": 0.279, "electronic_polarisability_Å3_per_formula_unit": 20.9, "static_permittivity_tensor": [[34.3, 0, 0], [0, 34.3, 0], [0, 0, 8.6]], "electronic_permittivity_tensor": [[12.0, 0, 0], [0, 12.0, 0], [0, 0, 7.33]], "born_charges_e": [{"site": "Bi", "mean": 4.26, "tensor": [[5.5, 0, 0], [0, 5.5, 0], [0, 0, 1.76]]}, {"site": "Te", "mean": -1.88, "tensor": [[-2.78, 0, 0], [0, -2.78, 0], [0, 0, -0.09]]}, {"site": "I", "mean": -2.37, "tensor": [[-2.72, 0, 0], [0, -2.72, 0], [0, 0, -1.67]]}], "infrared_active_frequencies_cm-1": [61, 101, 109, 153], "permittivity_that_each_adds": [12.4, 0.35, 2.42, 0.07], "other_optical_frequencies_cm-1": [], "highest_polar_longitudinal_frequency_cm-1": 156}, "measured": ["Measured: electronic permittivity 19 (in the basal plane).", "Measured: highest zone-centre phonon 150 cm⁻¹ (trigonal layered ambient-pressure phase, single crystal, polarised Raman spectroscopy)."], "ground_state": {"method": "r²SCAN+rVV10", "program": "dft", "energy_above_hull_meV_per_atom": 0, "magnetic_order": "none"}, "notes_on_the_results": {"notes": ["Of the 15.2 that the ions add to the mean permittivity, 12.4 comes from the vibration at 61 cm⁻¹ (kinetic energy 66% I and 34% Bi) and 2.42 from that at 109 cm⁻¹ (72% Te and 21% Bi). The polar vibrations' mean frequency, weighted by what each adds and taken over inverse squares, is 65 cm⁻¹.", "The lowest optical vibration's kinetic energy is 66% I and 34% Bi, and the highest one's 52% Te and 46% Bi.", "Spin–orbit coupling more than halves the gap in r²SCAN+rVV10, so these values, which leave it out, may be far off.", "With so narrow a gap the electronic permittivity can be far off."]}, "run_times": {"this_property": ["r²SCAN+rVV10 finite-difference Γ-point phonons with their ground state (3 atoms, 144 k-points): 51 s on 4 vCPUs (Intel Xeon Platinum 8259CL).", "r²SCAN DFPT permittivity and Born charges with their ground state (3 atoms, 144 k-points, 486-point k-mesh for the density and further k-points of its own for the field's response): 49 s on 4 vCPUs (AMD EPYC).", "Together these used 6.7 vCPU-minutes."]}}